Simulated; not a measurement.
{"formula": "AgAlP2O7", "space_group": "P2_1/c", "property": "band gap under pressure", "method": {"name": "r²SCAN, from cells of slightly less and more volume with the shape and atoms relaxed, at 0 K", "program": "dft", "known_error": "In our tests of r²SCAN on nine mostly stiff crystals without moments, the gap's dE/d ln V was on average 1.0 eV from the measured one and its dE/dP 7 meV per GPa, though a soft crystal's error per GPa can be many times that."}, "notes": ["The remaining notes are on the crystal's structure and ground state.", "r²SCAN puts Cu's and Ag's filled d levels too high, so such a compound's gap is typically 0.8 to 1.5 eV too narrow, and can close."], "structure": {"cell": {"a": 7.235, "b": 7.816, "c": 9.33, "beta": 111.81}, "sites": [["Ag", "4e", 0.1992, 0.0278, 0.1809], ["Al", "4e", 0.2389, 0.0089, 0.7508], ["P", "4e", 0.1726, 0.7036, 0.9524], ["P", "4e", 0.4253, 0.2461, 0.0478], ["O", "4e", 0.0258, 0.5834, 0.84], ["O", "4e", 0.148, 0.61, 0.3976], ["O", "4e", 0.1812, 0.688, 0.1164], ["O", "4e", 0.3058, 0.201, 0.8815], ["O", "4e", 0.3132, 0.1339, 0.6117], ["O", "4e", 0.3831, 0.6458, 0.9466], ["O", "4e", 0.4965, 0.5874, 0.3517]], "relaxed_in": "r²SCAN", "starting_structure": "a guess, made by putting other elements into another crystal's structure, and relaxing or resizing it with learned potentials"}, "values": {"gap_slope_with_pressure_meV_per_GPa": 10.6, "gap_slope_with_log_volume_eV": -1.17, "least_direct_gap_slope_with_log_volume_eV": -1.38, "hydrostatic_bulk_modulus_GPa": 110}, "ground_state": {"method": "r²SCAN", "program": "dft", "energy_above_hull_meV_per_atom": 0, "band_gap_eV": 3.93, "magnetic_order": "none"}, "notes_on_the_results": {"notes": ["With 2% less and more volume (steps of 0.02 in ln V), and the shape and atoms relaxed, the pressure changes by +2.29 and −2.09 GPa, which is a bulk modulus of 110 GPa. Each 1% of volume changes a by 0.22%, b by 0.53% and c by 0.19%, and the angles too.", "The r²SCAN gap changes by +24 meV when squeezed and by −23 meV when stretched, so dE/d ln V is −1.17 eV and dE/dP is 10.6 meV per GPa.", "The least direct gap changes by +27 meV when squeezed and by −28 meV when stretched, so its dE/d ln V is −1.38 eV and its dE/dP is 12.6 meV per GPa."]}, "run_times": {"this_property": ["r²SCAN relaxation in a fixed cell, 7 runs (44 atoms, 80 k-points): from 40 s (7 steps) to 2.0 min (6 steps) on 16 vCPUs, summing to 8.3 min.", "r²SCAN single point with band energies, 3 runs (44 atoms, 24 k-points, bands at 38 k-points): 29 to 42 s each on 16 vCPUs (Intel Xeon), summing to 1.9 min.", "Together these used 2.7 vCPU-hours."]}}